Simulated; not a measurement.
{"formula": "Ba2ScSbO6", "space_group": "Fm-3m", "property": "Mössbauer parameters", "of": {"nucleus": "121Sb"}, "method": {"name": "r²SCAN", "program": "dft", "known_error": "In our tests its isomer shifts missed 16 measured ones by 0.5 mm/s on average, and its quadrupole couplings missed 83 measured ones of various elements, three of them Sb's, by 10% in the median."}, "notes": ["The parameters are for atoms at rest. Velocities are for the γ ray of 37.13 keV.", "The isomer shift is against InSb, from the density at the nucleus by a straight line that is fitted to the measured shifts of 16 sites. In our tests that line put InSb itself at +0.47 mm/s, and not at zero. How well it ranks similar crystals hasn't been tested.", "The values leave out spin–orbit coupling.", "The remaining notes are on the crystal's structure and ground state.", "The gap in r²SCAN is typically 20 to 30% too narrow, by our tests."], "values": {"sites": {"Sb": {"isomer_shift_mm_per_s": 8.38, "quadrupole_coupling_mm_per_s": 0}}}, "structure": {"cell": {"a": 8.221}, "sites": [["Ba", "8c", 0.25, 0.25, 0.25], ["Sc", "4a", 0, 0, 0], ["Sb", "4b", 0.5, 0.5, 0.5], ["O", "24e", 0.257, 0, 0]], "relaxed_in": "r²SCAN", "starting_structure": "a guess, made by putting other elements into a known structure and scaling its cell"}, "ground_state": {"method": "r²SCAN", "program": "dft", "energy_above_hull_meV_per_atom": 0, "magnetic_order": "none"}, "notes_on_the_results": {"notes": ["By Löwdin's projections, Sb's valence shell holds 0.94 s and 1.80 p electrons. These counts move charge from anions to cations, so they compare only between sites with like neighbours, and to about 0.03 electron. In a few test crystals an s electron was worth about −19 mm/s of shift, and a p electron +1.", "The remaining notes are on the crystal's structure and ground state.", "The crystal's relaxation began in space group P2_1/c with 20 atoms in the primitive cell, and ended within 0.03 Å of the higher symmetry of space group Fm-3m."]}, "run_times": {"this_property": ["r²SCAN single point with electric field gradients (10 atoms, 7×7×7 k-mesh): 6 s on 4 vCPUs (AMD EPYC).", "r²SCAN single point (10 atoms, 7×7×7 k-mesh): 6 s on 4 vCPUs (AMD EPYC).", "Together these used 48 vCPU-seconds."]}}